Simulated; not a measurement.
{"material": "amorphous Sb₄₂Ge₁₈Se₄₀", "family": "selector and phase-change alloys", "design": {"base": "Sb", "second": "Ge", "second_percent": 18, "third": "Se", "third_percent": 40, "fourth": null, "fourth_percent": 0}, "nominal_atomic_percent": {"Ge": 18.0, "Sb": 42.0, "Se": 40.0}, "method": "One cell of this glass, which learned potentials quenched from the melt and DFT then relaxed. One cell's values scatter about the glass's. The melts were cooled under a load, which was chosen to bring six trial glasses near their measured densities. So fast a quench leaves more disorder than a real glass has, and the composition may really crystallise or unmix. VASP then calculated the cells in r²SCAN+rVV10 at one k-point, without spin. A cell counts as relaxed if no force is over 0.15 eV/Å. A learned potential proposes how the ions follow a strain or a field, and directions in which it slides are pinned. That can leave one cell's modulus a fifth too high. The moduli are Voigt's averages, an upper bound. Neighbours are counted within 0.4 Å of the sum of their covalent radii but not across four-membered rings, and their means are over the atoms. The mean bond length averages each kind of bond's median. The formation energy is from the elements' crystals and molecules, whose runs had their own cutoff and k-meshes, with no correction. The electrons' responses are plain r²SCAN's. The spectrum is of independent electrons on a finer mesh, with the empty bands raised by HSE06's shift. Tauc's line is fitted where α is 100,000 to 400,000 per cm. The index is at 1550 nm, from that spectrum alone. The index leaves out the defects' absorption, below the Tauc gap or under 0.25 eV in r²SCAN. A nearly gapless cell's index can be a fifth from the others'.", "check_against_measurements": {"summary": "Against measurements on chalcogenide films and glasses, this method's mean error, and its root-mean-square error in a change, were: density 3% low and 4% (32 cases, and 1 with no value); Young's modulus 14% low and 20% (32 cases); index 7% high and 11% (18 cases); dielectric constant κ 4% high and 24% (8 cases, and 2 with no value); Tauc gap 22% low and 29% (27 cases). Over amorphous materials of all sorts, they were 1% high and 2% for 50 bond lengths, and 1% high and 13% for 53 coordination numbers. Between like materials the Tauc gap did no better than predicting no change. There were too few cases to judge dielectric constant κ. No formation energy or thermal conductivity was compared.", "properties": {"density": {"bar": "met", "least_change_taken_as_resolved": "10%"}, "Young's modulus": {"bar": "missed, with an error in a change of 20%, against a bar of 13% and 44% for predicting no change", "least_change_taken_as_resolved": "22%"}, "refractive index": {"bar": "missed, with an error in a change of 11%, against a bar of 3.5% and 22% for predicting no change", "least_change_taken_as_resolved": "13%"}, "mean bond length": {"bar": "missed, with an error in a change of 2.7% among films, against a bar of 2% and 22% for predicting no change", "least_change_taken_as_resolved": "4%"}, "mean coordination number": {"bar": "missed, with an error in a change of 13% (15% among films), against a bar of 10% and 69% for predicting no change", "least_change_taken_as_resolved": "17%"}}, "failed": {"Tauc gap, between like materials": "an error in a change of 29%, against a bar of 9% and 24% for predicting no change"}}, "doubts": ["Its gap in r²SCAN is under 0.25 eV on the spectrum's finer mesh, and defect levels often inflate such a cell's ε∞, which here is 18.8."], "atoms_in_the_cell": {"Ge": 18, "Sb": 42, "Se": 40}, "density_g_per_cm3": 5.409, "youngs_modulus_gpa": 29.142, "mean_coordination": 2.86, "mean_bond_length_angstrom": 2.67, "formation_energy_ev_per_atom": -0.067, "refractive_index": 4.544, "tauc_gap_ev": 0.506, "bulk_modulus_gpa": 20.33, "shear_modulus_gpa": 11.554, "electronic_dielectric_constant": 18.834, "hse06_gap_between_levels_at_gamma_ev": 0.654, "failures": [], "structure_from_the_learned_potential": {"cubic_cell_side_angstrom": 14.236, "positions_angstrom": {"Ge": [[0.488, 1.566, 2.862], [13.03, 10.521, 2.929], [0.436, 6.05, 7.528], [8.523, 12.844, 8.679], [13.143, 8.162, 2.149], [1.035, 7.296, 9.759], [5.735, 8.603, 9.102], [0.639, 11.674, 0.34], [1.61, 9.307, 11.72], [6.945, 7.459, 2.955], [8.094, 6.416, 10.858], [7.065, 0.133, 5.579], [8.426, 0.527, 1.592], [13.045, 10.286, 5.332], [3.272, 4.365, 8.07], [1.798, 1.398, 10.124], [0.695, 4.885, 10.781], [9.913, 12.005, 5.597]], "Sb": [[11.666, 4.059, 1.419], [12.496, 0.783, 6.023], [0.82, 2.453, 13.6], [2.579, 13.267, 13.519], [6.403, 13.228, 12.62], [12.175, 9.701, 8.85], [10.732, 0.096, 3.227], [5.624, 5.283, 14.094], [4.616, 13.064, 3.044], [0.45, 6.905, 3.959], [12.535, 1.248, 1.299], [9.726, 8.22, 0.508], [1.644, 9.203, 0.186], [5.589, 1.658, 8.805], [11.421, 4.685, 10.087], [3.692, 5.022, 2.05], [12.539, 6.193, 5.854], [10.316, 3.259, 3.91], [10.901, 11.749, 2.003], [4.779, 7.814, 13.054], [6.11, 4.69, 10.325], [8.164, 5.828, 1.244], [11.868, 9.619, 12.565], [3.48, 7.751, 2.878], [3.877, 12.254, 9.403], [10.267, 0.013, 12.019], [4.177, 6.834, 10.372], [1.186, 12.875, 8.402], [5.918, 10.764, 5.913], [8.229, 10.37, 1.766], [8.121, 3.545, 6.63], [0.007, 4.308, 2.718], [13.558, 7.647, 13.837], [1.059, 1.279, 5.589], [6.154, 2.514, 4.749], [12.548, 0.885, 9.061], [7.464, 8.566, 12.362], [7.438, 7.676, 7.265], [0.748, 9.974, 8.4], [7.476, 2.718, 12.793], [5.97, 5.214, 7.536], [12.316, 12.179, 13.775]], "Se": [[7.205, 12.796, 3.765], [9.338, 7.094, 8.926], [12.81, 7.48, 10.102], [10.435, 2.288, 9.631], [0.079, 3.856, 8.651], [2.342, 1.265, 1.293], [7.676, 2.731, 2.629], [4.15, 9.722, 7.698], [0.99, 9.55, 5.827], [9.752, 5.267, 12.1], [8.821, 12.398, 13.297], [13.963, 10.833, 11.27], [5.332, 6.568, 4.471], [11.026, 12.974, 9.685], [9.145, 5.338, 5.04], [3.893, 10.914, 4.278], [1.479, 5.051, 0.55], [7.841, 0.711, 10.979], [0.521, 0.248, 11.966], [2.497, 3.428, 11.66], [10.963, 7.423, 2.723], [5.591, 8.914, 1.606], [8.914, 10.757, 7.47], [2.298, 5.446, 6.115], [5.725, 13.196, 7.188], [6.897, 10.231, 10.463], [3.706, 2.12, 7.128], [12.308, 12.193, 6.588], [8.269, 9.136, 4.066], [4.754, 11.999, 0.707], [12.732, 3.423, 5.229], [1.92, 13.099, 5.933], [13.023, 4.182, 12.117], [0.585, 12.096, 2.706], [9.613, 2.056, 14.154], [9.25, 0.077, 6.64], [4.137, 0.481, 10.687], [3.339, 11.142, 11.756], [5.877, 1.086, 14.079], [11.556, 8.727, 6.382]]}}, "structure_relaxed_by_dft": {"cubic_cell_side_angstrom": 14.328, "positions_angstrom": {"Ge": [[0.466, 1.512, 2.947], [13.207, 10.557, 2.942], [0.345, 6.109, 7.852], [8.489, 12.932, 8.722], [13.404, 8.141, 2.286], [0.643, 7.189, 10.147], [5.723, 8.613, 9.11], [0.874, 11.719, 0.386], [2.018, 9.375, 11.574], [6.869, 7.583, 3.038], [8.133, 6.544, 10.83], [7.02, 0.05, 5.588], [8.508, 0.463, 1.446], [13.04, 10.332, 5.381], [3.038, 4.201, 8.249], [1.76, 1.38, 10.26], [0.507, 4.662, 10.897], [9.946, 12.044, 5.648]], "Sb": [[11.813, 4.1, 1.585], [12.498, 0.896, 6.134], [0.791, 2.334, 13.763], [2.8, 13.384, 13.701], [6.622, 13.63, 12.487], [12.151, 9.8, 8.821], [10.855, 14.177, 3.036], [5.717, 5.361, 14.273], [4.64, 13.14, 3.088], [0.587, 6.902, 4.282], [12.61, 1.286, 1.311], [9.86, 8.063, 0.53], [1.815, 9.202, 14.307], [5.467, 1.948, 8.828], [11.41, 4.752, 10.047], [3.667, 5.009, 2.08], [12.423, 6.102, 6.341], [10.474, 3.212, 4.022], [11.14, 11.656, 1.739], [5.026, 7.92, 13.115], [6.137, 4.753, 10.296], [8.175, 5.851, 1.455], [12.178, 9.82, 12.603], [3.226, 7.7, 2.859], [3.809, 12.345, 9.49], [10.401, 0.261, 11.976], [4.187, 6.88, 10.507], [1.027, 12.8, 8.577], [5.862, 10.835, 5.91], [8.212, 10.245, 1.636], [8.08, 3.586, 6.603], [0.133, 4.305, 2.888], [13.711, 7.768, 13.99], [0.994, 1.165, 5.687], [6.162, 2.429, 4.69], [12.576, 1.021, 9.076], [7.678, 8.755, 12.321], [7.483, 7.677, 7.305], [0.7, 9.848, 8.52], [7.57, 3.026, 12.895], [5.946, 5.293, 7.478], [12.721, 12.357, 13.811]], "Se": [[7.201, 12.831, 3.741], [9.451, 7.191, 8.923], [12.531, 7.603, 10.349], [10.394, 2.451, 9.23], [0.313, 3.696, 8.617], [2.371, 1.319, 1.39], [7.907, 2.614, 2.754], [4.148, 9.671, 7.641], [0.893, 9.566, 5.873], [9.794, 5.286, 12.072], [9.01, 12.746, 13.257], [14.301, 10.829, 11.257], [5.17, 6.737, 4.507], [11.028, 13.203, 9.696], [9.206, 5.31, 4.989], [3.844, 10.976, 4.267], [1.424, 4.99, 0.621], [8.006, 1.022, 10.947], [0.603, 0.179, 12.089], [2.45, 3.377, 11.854], [11.134, 7.464, 2.767], [5.759, 9.111, 1.584], [8.891, 10.832, 7.515], [2.394, 5.981, 6.573], [5.633, 13.22, 7.149], [6.826, 10.316, 10.447], [3.66, 2.18, 6.982], [12.341, 12.188, 6.735], [8.348, 9.212, 4.032], [4.927, 12.231, 0.699], [12.948, 3.489, 5.424], [1.8, 13.05, 6.107], [12.913, 3.737, 12.025], [0.743, 12.092, 2.762], [9.707, 2.201, 14.284], [9.21, 0.03, 6.643], [4.152, 0.477, 10.569], [3.556, 11.437, 11.964], [5.946, 1.301, 14.027], [11.526, 8.712, 6.443]]}}, "run_times": ["melt and quench on a learned NEP in LAMMPS, and an anneal on PET-MAD-S 1.6, 6 runs (100 atoms): 1,031 to 1,185 s each on 4 vCPUs (AMD EPYC).", "r²SCAN+rVV10 relaxation in VASP, 6 runs (100 atoms): 372 to 1,629 s each on 16 vCPUs (AMD EPYC, Intel Xeon).", "r²SCAN response to a field in VASP, 2 runs (100 atoms): 4,561 to 6,266 s each on 16 vCPUs (AMD EPYC).", "r²SCAN+rVV10 force constants in VASP, 2 runs (100 atoms): 335 to 1,402 s each on 16 vCPUs (AMD EPYC, Intel Xeon).", "r²SCAN+rVV10 elastic constants in VASP, 5 runs (100 atoms): 670 to 1,409 s each on 16 vCPUs (AMD EPYC).", "HSE06 levels in VASP, 4 runs (100 atoms): 219 to 283 s each on 16 vCPUs (AMD EPYC).", "r²SCAN optical spectrum in VASP, 4 runs (100 atoms): 564 to 717 s each on 16 vCPUs (AMD EPYC).", "r²SCAN response to a field in VASP, with no result, 2 runs: 157 to 13,797 s each on 16 vCPUs (AMD EPYC).", "r²SCAN+rVV10 elastic constants in VASP, with no result: 305 s on 16 vCPUs (AMD EPYC)."]}